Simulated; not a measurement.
{"series": "Core levels after adsorption of TiCl4 on the close-packed faces of bare metals", "what_changes": "the metal", "about": "These values are gathered from the members' own records, and the series may have further members that aren't given here. A pair of members is compared in the methods that have both. The methods disagree on it if two put it in opposite orders, each by more than any stated margin, and it's otherwise too close to tell if one is within that margin. Signs are counted likewise. A percentage is null where the mean size is within the margin. Agreement between methods doesn't show that they're right.", "quantities": [{"quantity": "Ti 2p3/2 binding energy from the Fermi level, in eV", "methods_and_checks": ["Plane-wave PAW DFT in VASP 6.6.1, as the difference of total energies with and without a core hole, corrected on a surface for the hole's periodic images. Each functional takes the same structure, which r²SCAN+rVV10 in our DFT code relaxed, mostly from a learned potential's proposal. Each element's binding energies are tied to one measured line, so the functionals' agreement on their size shows little, and it's their changes between members that test them. The runs have a frozen core, and on our test molecules r²SCAN's 2p shifts of Al, Si, P and S were on average 6 to 7% larger than all-electron PySCF's, by up to 0.6 eV, and some metals' were off by as large a share or more. A small shift whose initial- and final-state parts nearly cancel can be off by a larger one. A member with unlike atoms of an element gives the sort that its note names. Unless the quantity names an element, that atom can be of another element from one member to the next, as the one that binds comes first. Outside metals each face has its own zero, its vacuum level, so a change of binding energy between faces includes that of their potentials, and spectra wouldn't show it as it stands. Members can differ in their site and coverage, and their own records have the known errors."], "members": [{"member": "bare Al(111)", "note": "2p3/2 of Ti in TiCl4, bonded to 4 Cl, and to 4 Al of the surface; its own record has a doubt; its sort is unchecked against measurements. The runs have no spin, and for such a Ti cases with and without spin compare poorly.", "RPBE": 454.77, "PBEsol": 454.74}, {"member": "bare Co(0001)", "note": "2p3/2 of Ti in TiCl4, bonded to 4 Cl, and to Co of the surface; its own record has a doubt; its sort is unchecked against measurements. The runs are spin-polarised, and for such a Ti cases with and without spin compare poorly.", "r²SCAN": 454.05, "RPBE": 454.34}, {"member": "bare Mo(110)", "note": "2p3/2 of Ti in TiCl4, bonded to 4 Cl, and to 2 Mo of the surface; its own record has a doubt; its sort is unchecked against measurements. The runs have no spin, and for such a Ti cases with and without spin compare poorly.", "RPBE": 454.16, "PBEsol": 454.17}, {"member": "bare Ru(0001)", "note": "2p3/2 of Ti in TiCl4, bonded to 4 Cl, and to Ru of the surface; its own record has a doubt; its sort is unchecked against measurements. The runs have no spin, and for such a Ti cases with and without spin compare poorly.", "RPBE": 454.54, "PBEsol": 454.51}, {"member": "bare Rh(111)", "note": "2p3/2 of Ti in TiCl4, bonded to 4 Cl, and to Rh of the surface; its own record has a doubt; its sort is unchecked against measurements. The runs have no spin, and for such a Ti cases with and without spin compare poorly.", "RPBE": 454.83, "PBEsol": 454.79}, {"member": "bare W(110)", "note": "2p3/2 of Ti in TiCl4, bonded to 4 Cl, and to 4 W of the surface; its own record has a doubt; its sort is unchecked against measurements. The runs have no spin, and for such a Ti cases with and without spin compare poorly.", "RPBE": 454.4, "PBEsol": 454.4}, {"member": "bare Ir(111)", "note": "2p3/2 of Ti in TiCl4, bonded to 4 Cl, and to 2 Ir of the surface; its own record has a doubt; its sort is unchecked against measurements. The runs have no spin, and for such a Ti cases with and without spin compare poorly.", "RPBE": 455.17, "PBEsol": 455.14}]}, {"quantity": "shift from free TiCl4's Ti bonded to 4 Cl, in eV", "methods_and_checks": ["Plane-wave PAW DFT in VASP 6.6.1, as the difference of total energies with and without a core hole, corrected on a surface for the hole's periodic images. Each functional takes the same structure, which r²SCAN+rVV10 in our DFT code relaxed, mostly from a learned potential's proposal. Each element's binding energies are tied to one measured line, so the functionals' agreement on their size shows little, and it's their changes between members that test them. The runs have a frozen core, and on our test molecules r²SCAN's 2p shifts of Al, Si, P and S were on average 6 to 7% larger than all-electron PySCF's, by up to 0.6 eV, and some metals' were off by as large a share or more. A small shift whose initial- and final-state parts nearly cancel can be off by a larger one. A member with unlike atoms of an element gives the sort that its note names. Unless the quantity names an element, that atom can be of another element from one member to the next, as the one that binds comes first. Outside metals each face has its own zero, its vacuum level, so a change of binding energy between faces includes that of their potentials, and spectra wouldn't show it as it stands. Members can differ in their site and coverage, and their own records have the known errors."], "members": [{"member": "bare Al(111)", "note": "2p3/2 of Ti in TiCl4, bonded to 4 Cl, and to 4 Al of the surface; counted from free TiCl4's Ti bonded to 4 Cl; its own record has a doubt; its sort is unchecked against measurements. The runs have no spin, and for such a Ti cases with and without spin compare poorly.", "RPBE": -5.86, "PBEsol": -5.71}, {"member": "bare Co(0001)", "note": "2p3/2 of Ti in TiCl4, bonded to 4 Cl, and to Co of the surface; counted from free TiCl4's Ti bonded to 4 Cl; its own record has a doubt; its sort is unchecked against measurements. The runs are spin-polarised, and for such a Ti cases with and without spin compare poorly.", "r²SCAN": -5.89, "RPBE": -5.47, "PBEsol": -5.02}, {"member": "bare Mo(110)", "note": "2p3/2 of Ti in TiCl4, bonded to 4 Cl, and to 2 Mo of the surface; counted from free TiCl4's Ti bonded to 4 Cl; its own record has a doubt; its sort is unchecked against measurements. The runs have no spin, and for such a Ti cases with and without spin compare poorly.", "RPBE": -5.99, "PBEsol": -5.65}, {"member": "bare Ru(0001)", "note": "2p3/2 of Ti in TiCl4, bonded to 4 Cl, and to Ru of the surface; counted from free TiCl4's Ti bonded to 4 Cl; its own record has a doubt; its sort is unchecked against measurements. The runs have no spin, and for such a Ti cases with and without spin compare poorly.", "RPBE": -5.19, "PBEsol": -4.87}, {"member": "bare Rh(111)", "note": "2p3/2 of Ti in TiCl4, bonded to 4 Cl, and to Rh of the surface; counted from free TiCl4's Ti bonded to 4 Cl; its own record has a doubt; its sort is unchecked against measurements. The runs have no spin, and for such a Ti cases with and without spin compare poorly.", "RPBE": -4.8, "PBEsol": -4.47}, {"member": "bare W(110)", "note": "2p3/2 of Ti in TiCl4, bonded to 4 Cl, and to 4 W of the surface; counted from free TiCl4's Ti bonded to 4 Cl; its own record has a doubt; its sort is unchecked against measurements. The runs have no spin, and for such a Ti cases with and without spin compare poorly.", "RPBE": -5.51, "PBEsol": -5.24}, {"member": "bare Ir(111)", "note": "2p3/2 of Ti in TiCl4, bonded to 4 Cl, and to 2 Ir of the surface; counted from free TiCl4's Ti bonded to 4 Cl; its own record has a doubt; its sort is unchecked against measurements. The runs have no spin, and for such a Ti cases with and without spin compare poorly.", "RPBE": -4.07, "PBEsol": -3.77}]}, {"quantity": "Cl 2p3/2 binding energy from the Fermi level, in eV", "methods_and_checks": ["Plane-wave PAW DFT in VASP 6.6.1, as the difference of total energies with and without a core hole, corrected on a surface for the hole's periodic images. Each functional takes the same structure, which r²SCAN+rVV10 in our DFT code relaxed, mostly from a learned potential's proposal. Each element's binding energies are tied to one measured line, so the functionals' agreement on their size shows little, and it's their changes between members that test them. The runs have a frozen core, and on our test molecules r²SCAN's 2p shifts of Al, Si, P and S were on average 6 to 7% larger than all-electron PySCF's, by up to 0.6 eV, and some metals' were off by as large a share or more. A small shift whose initial- and final-state parts nearly cancel can be off by a larger one. A member with unlike atoms of an element gives the sort that its note names. Unless the quantity names an element, that atom can be of another element from one member to the next, as the one that binds comes first. Outside metals each face has its own zero, its vacuum level, so a change of binding energy between faces includes that of their potentials, and spectra wouldn't show it as it stands. Members can differ in their site and coverage, and their own records have the known errors."], "members": [{"member": "bare Al(111)", "note": "2p3/2 of Cl in TiCl4, bonded to Ti, and to Al of the surface; its sort is unchecked against measurements", "r²SCAN": 198.82, "RPBE": 198.82, "PBEsol": 198.89}, {"member": "bare Co(0001)", "note": "2p3/2 of Cl in TiCl4, bonded to Ti, and to 2 Co of the surface; its sort is unchecked against measurements", "r²SCAN": 198.94, "RPBE": 198.94, "PBEsol": 198.96}, {"member": "bare Mo(110)", "note": "2p3/2 of Cl in TiCl4, bonded to Ti, and to 3 Mo of the surface; its own record has a doubt; its sort is unchecked against measurements", "r²SCAN": 199.58, "RPBE": 199.57, "PBEsol": 199.62}, {"member": "bare Ru(0001)", "note": "2p3/2 of Cl in TiCl4, bonded to Ti, and to 2 Ru of the surface; its sort is unchecked against measurements", "r²SCAN": 198.93, "RPBE": 198.96, "PBEsol": 199.0}, {"member": "bare Rh(111)", "note": "2p3/2 of Cl in TiCl4, bonded to Ti, and to 2 Rh of the surface; its sort is unchecked against measurements", "r²SCAN": 198.7, "RPBE": 198.73, "PBEsol": 198.76}, {"member": "bare W(110)", "note": "2p3/2 of Cl in TiCl4, bonded to Ti, and to W of the surface; its sort is unchecked against measurements", "r²SCAN": 198.77, "RPBE": 198.82, "PBEsol": 198.86}, {"member": "bare Ir(111)", "note": "2p3/2 of Cl in TiCl4, bonded to Ti, and to Ir of the surface; its sort is unchecked against measurements", "r²SCAN": 198.15, "RPBE": 198.22, "PBEsol": 198.25}], "agreement": {"margin": 0.1, "all methods": {"on_each_member's_sign": {"agree": 7, "disagree": 0}, "on_each_pair's_order": {"agree": 15, "disagree": 0, "too_close_to_tell": 6}}, "RPBE against r²SCAN": {"on_each_member's_sign": {"agree": 7, "disagree": 0}, "on_each_pair's_order": {"agree": 17, "disagree": 0, "too_close_to_tell": 4}, "mean_difference": 0.0243, "mean_absolute_difference_as_percent_of_the_mean_size": 0.0, "mean_absolute_difference_in_changes_between_members_as_percent_of_their_mean_size": 7.5}, "PBEsol against r²SCAN": {"on_each_member's_sign": {"agree": 7, "disagree": 0}, "on_each_pair's_order": {"agree": 16, "disagree": 0, "too_close_to_tell": 5}, "mean_difference": 0.0643, "mean_absolute_difference_as_percent_of_the_mean_size": 0.0, "mean_absolute_difference_in_changes_between_members_as_percent_of_their_mean_size": 7.1}}}, {"quantity": "shift from free TiCl4's Cl bonded to Ti, in eV", "methods_and_checks": ["Plane-wave PAW DFT in VASP 6.6.1, as the difference of total energies with and without a core hole, corrected on a surface for the hole's periodic images. Each functional takes the same structure, which r²SCAN+rVV10 in our DFT code relaxed, mostly from a learned potential's proposal. Each element's binding energies are tied to one measured line, so the functionals' agreement on their size shows little, and it's their changes between members that test them. The runs have a frozen core, and on our test molecules r²SCAN's 2p shifts of Al, Si, P and S were on average 6 to 7% larger than all-electron PySCF's, by up to 0.6 eV, and some metals' were off by as large a share or more. A small shift whose initial- and final-state parts nearly cancel can be off by a larger one. A member with unlike atoms of an element gives the sort that its note names. Unless the quantity names an element, that atom can be of another element from one member to the next, as the one that binds comes first. Outside metals each face has its own zero, its vacuum level, so a change of binding energy between faces includes that of their potentials, and spectra wouldn't show it as it stands. Members can differ in their site and coverage, and their own records have the known errors."], "members": [{"member": "bare Al(111)", "note": "2p3/2 of Cl in TiCl4, bonded to Ti, and to Al of the surface; counted from free TiCl4's Cl bonded to Ti; its sort is unchecked against measurements", "r²SCAN": -3.14, "RPBE": -3.12, "PBEsol": -3.04}, {"member": "bare Co(0001)", "note": "2p3/2 of Cl in TiCl4, bonded to Ti, and to 2 Co of the surface; counted from free TiCl4's Cl bonded to Ti; its sort is unchecked against measurements", "r²SCAN": -2.07, "RPBE": -2.19, "PBEsol": -1.97}, {"member": "bare Mo(110)", "note": "2p3/2 of Cl in TiCl4, bonded to Ti, and to 3 Mo of the surface; counted from free TiCl4's Cl bonded to Ti; its own record has a doubt; its sort is unchecked against measurements", "r²SCAN": -1.82, "RPBE": -1.89, "PBEsol": -1.67}, {"member": "bare Ru(0001)", "note": "2p3/2 of Cl in TiCl4, bonded to Ti, and to 2 Ru of the surface; counted from free TiCl4's Cl bonded to Ti; its sort is unchecked against measurements", "r²SCAN": -2.05, "RPBE": -2.09, "PBEsol": -1.86}, {"member": "bare Rh(111)", "note": "2p3/2 of Cl in TiCl4, bonded to Ti, and to 2 Rh of the surface; counted from free TiCl4's Cl bonded to Ti; its sort is unchecked against measurements", "r²SCAN": -2.19, "RPBE": -2.22, "PBEsol": -1.98}, {"member": "bare W(110)", "note": "2p3/2 of Cl in TiCl4, bonded to Ti, and to W of the surface; counted from free TiCl4's Cl bonded to Ti; its sort is unchecked against measurements", "r²SCAN": -2.34, "RPBE": -2.41, "PBEsol": -2.25}, {"member": "bare Ir(111)", "note": "2p3/2 of Cl in TiCl4, bonded to Ti, and to Ir of the surface; counted from free TiCl4's Cl bonded to Ti; its sort is unchecked against measurements", "r²SCAN": -2.31, "RPBE": -2.34, "PBEsol": -2.13}], "agreement": {"margin": 0.1, "all methods": {"on_each_member's_sign": {"agree": 7, "disagree": 0}, "on_each_pair's_order": {"agree": 18, "disagree": 0, "too_close_to_tell": 3}}, "RPBE against r²SCAN": {"on_each_member's_sign": {"agree": 7, "disagree": 0}, "on_each_pair's_order": {"agree": 18, "disagree": 0, "too_close_to_tell": 3}, "mean_difference": -0.0486, "mean_absolute_difference_as_percent_of_the_mean_size": 2.4, "mean_absolute_difference_in_changes_between_members_as_percent_of_their_mean_size": 11.3}, "PBEsol against r²SCAN": {"on_each_member's_sign": {"agree": 7, "disagree": 0}, "on_each_pair's_order": {"agree": 18, "disagree": 0, "too_close_to_tell": 3}, "mean_difference": 0.146, "mean_absolute_difference_as_percent_of_the_mean_size": 6.4, "mean_absolute_difference_in_changes_between_members_as_percent_of_their_mean_size": 13.0}}}, {"quantity": "shift from the substrate's own line, of a surface atom that the species has changed, in eV", "methods_and_checks": ["Plane-wave PAW DFT in VASP 6.6.1, as the difference of total energies with and without a core hole, corrected on a surface for the hole's periodic images. Each functional takes the same structure, which r²SCAN+rVV10 in our DFT code relaxed, mostly from a learned potential's proposal. Each element's binding energies are tied to one measured line, so the functionals' agreement on their size shows little, and it's their changes between members that test them. The runs have a frozen core, and on our test molecules r²SCAN's 2p shifts of Al, Si, P and S were on average 6 to 7% larger than all-electron PySCF's, by up to 0.6 eV, and some metals' were off by as large a share or more. A small shift whose initial- and final-state parts nearly cancel can be off by a larger one. A member with unlike atoms of an element gives the sort that its note names. Unless the quantity names an element, that atom can be of another element from one member to the next, as the one that binds comes first. Outside metals each face has its own zero, its vacuum level, so a change of binding energy between faces includes that of their potentials, and spectra wouldn't show it as it stands. Members can differ in their site and coverage, and their own records have the known errors."], "members": [{"member": "bare Al(111)", "note": "2p3/2 of surface Al bonded to 6 Al, and to Cl and Ti of the species; its sort is unchecked against measurements", "r²SCAN": 0.48, "RPBE": 0.49, "PBEsol": 0.48}, {"member": "bare Co(0001)", "note": "2p3/2 of surface Co bonded to 9 Co, and to Ti of the species; its own record has a doubt; its sort is unchecked against measurements", "r²SCAN": 0.17, "RPBE": 0.17, "PBEsol": 0.14}, {"member": "bare Mo(110)", "note": "3d5/2 of surface Mo bonded to 10 Mo, and to Cl and Ti of the species; its own record has a doubt; its sort is unchecked against measurements", "r²SCAN": -0.37, "RPBE": -0.35, "PBEsol": -0.35}, {"member": "bare Ru(0001)", "note": "3d5/2 of surface Ru bonded to 9 Ru, and to Ti of the species; its sort is unchecked against measurements", "r²SCAN": -0.47, "RPBE": -0.45, "PBEsol": -0.46}, {"member": "bare Rh(111)", "note": "3d5/2 of surface Rh bonded to 9 Rh, and to Ti of the species; its sort is unchecked against measurements", "r²SCAN": 0.2, "RPBE": 0.15, "PBEsol": 0.1}, {"member": "bare W(110)", "note": "4f7/2 of surface W bonded to 10 W, and to Cl and Ti of the species; its sort is unchecked against measurements", "r²SCAN": -0.19, "RPBE": -0.17, "PBEsol": -0.16}, {"member": "bare Ir(111)", "note": "4f7/2 of surface Ir bonded to 9 Ir, and to Ti of the species; its sort is unchecked against measurements", "r²SCAN": -0.33, "RPBE": -0.34, "PBEsol": -0.34}], "agreement": {"margin": 0.1, "all methods": {"on_each_member's_sign": {"agree": 6, "disagree": 0, "too_close_to_tell": 1}, "on_each_pair's_order": {"agree": 18, "disagree": 0, "too_close_to_tell": 3}}, "RPBE against r²SCAN": {"on_each_member's_sign": {"agree": 7, "disagree": 0}, "on_each_pair's_order": {"agree": 18, "disagree": 0, "too_close_to_tell": 3}, "mean_difference": 0.00143, "mean_absolute_difference_as_percent_of_the_mean_size": 5.9, "mean_absolute_difference_in_changes_between_members_as_percent_of_their_mean_size": 6.5}, "PBEsol against r²SCAN": {"on_each_member's_sign": {"agree": 6, "disagree": 0, "too_close_to_tell": 1}, "on_each_pair's_order": {"agree": 18, "disagree": 0, "too_close_to_tell": 3}, "mean_difference": -0.0114, "mean_absolute_difference_as_percent_of_the_mean_size": 9.0, "mean_absolute_difference_in_changes_between_members_as_percent_of_their_mean_size": 11.4}}}]}